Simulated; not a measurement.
{"material": "amorphous SiO₂/largely crystalline HfO₂ with an oxide layer of 50% Be and 50% In", "family": "dipole layers between amorphous silica and largely crystalline hafnia", "design": {"dopant": "Be", "codopant": "In", "share": 50}, "added_cations_1e14_per_cm2": {"Be": 3.63, "In": 3.63}, "method": "Learned potentials made this structure. NEP89 quenched the two films, and PET-MAD relaxed them, and then, with every mass set to 25 u, melted the middle of the stack at 5000 K, held it at 3200 K for 4.5 ps, cooled it to 1400 K in 9 ps and then to 100 K, and relaxed it. r²SCAN at 500 eV (PAW, Γ point, dipole correction) then relaxed it for up to 12 steps, towards 0.12 eV/Å. Atoms tagged 0 stayed where the potentials put them, and those tagged 2 moved as one body. The undoped stacks' and crystalline oxides' values were calculated beforehand in the DFT code, with the same PAW files. A threshold shift is the vacuum step of a blank, which is the same stack with a layer of HfO₂, less this stack's.", "check_against_measurements": "This method missed its check: for six elements, differences between mean shifts were 0.32 V off, where 0.25 was allowed and predicting no change gives 0.44. That supports a large change's direction, and not its size. The other quantities are unchecked. No measured shift was compared for Be. No measured shift was compared for In.", "limits": "There is no silicon channel, gate metal or fixed charge, and the layer was put at the interface by hand. The potentials have no explicit long-range electrostatics. PET-MAD's energies favour large dipoles more than r²SCAN's do, so it probably exaggerates differences between layers. The slab's free faces can set its gap. The melt's height is fixed by an assumed volume for each oxide, which the added thickness mostly repeats.", "note": "This is one small glass. Its step scatters from glass to glass by 0.6 to 1.2 V, depending on the layer, so only the mean of many is a prediction. A state's shares are as the DFT code divides it among the atoms, and another division would give other shares.", "zero_of_the_shifts": "The blank only adds HfO₂ to HfO₂, which should shift nothing, yet its vacuum step lies 0.26 ± 0.05 V from that of the stack with no layer, for an unknown cause. So the zero of these shifts is unsure by about that much, and those from the blank were mostly more negative than the measured ones. This layer's mean shift is negative from the blank and positive from the stack with no layer, so the calculation doesn't show which way it moves a threshold.", "threshold_shift_of_all_cells_V": {"mean": -0.078, "standard_error": 0.077, "cells": 125, "mean_from_the_stack_with_no_layer": 0.182}, "r2SCAN": {"vacuum_step_hafnia_less_silica_eV": -0.716, "slab_gap_eV": 3.261, "highest_filled_state_shares": {"O": 0.95, "Si": 0.0, "Hf": 0.05, "Be": 0.0, "In": 0.0}, "lowest_empty_state_shares": {"O": 0.56, "Si": 0.03, "Hf": 0.05, "Be": 0.02, "In": 0.34}, "threshold_shift_V": -0.902, "largest_force_left_eV_per_angstrom": 0.114, "dopants": {"Be": {"effective_coordination_number": 3.11, "oxygen_bond_angstrom": 1.576, "share_of_its_oxygens_on_Si": 0.42, "share_of_its_oxygens_on_Hf": 0.67}, "In": {"effective_coordination_number": 4.75, "oxygen_bond_angstrom": 2.137, "share_of_its_oxygens_on_Si": 0.4, "share_of_its_oxygens_on_Hf": 0.6}}, "Si_O_Si_bridges": 41, "oxygens_on_one_Si": 14, "O_O_bonds": 0}, "structure_from_the_learned_potentials": {"cell_angstrom": [10.5, 10.5, 29.0], "elements": "O O O O O O Si Si O Si Si O Si Si O O O Si O O O O O Si O Si O O O O O O Si O O Si Si Si O Si O O O O Si O O O Si O O Si Si Si O Si O O O Si O Si O O O Si O O O Si O O O Hf O Hf O O Hf O O O O O Hf Hf O O O O O O Hf O Hf O O O O Hf O O O O O O Hf Hf Hf Hf O O Hf O O O Hf Hf O O O Hf O O O Hf Hf Hf O Hf O O O Hf Hf O O Hf O O O O O Hf Be O O In In Be Be In O O Be O O O O O In O", "tags": "010010110101110000001111100001100101110110010101000011100010001111111111211221122212122212112112111122211112121122222122212122222121121112112111111111111111111111", "positions_angstrom": [[6.141, 8.973, 7.693], [10.404, 3.349, 12.374], [9.391, 1.949, 9.453], [10.166, 5.298, 6.647], [0.744, 7.631, 10.208], [6.963, 2.756, 8.805], [8.332, 3.215, 9.6], [9.772, 7.382, 16.196], [1.742, 6.793, 5.875], [4.633, 8.739, 10.846], [8.683, 5.002, 7.253], [9.234, 0.278, 11.508], [8.81, 3.4, 12.657], [4.869, 7.686, 16.18], [5.403, 3.307, 6.847], [3.148, 7.397, 8.051], [1.824, 9.548, 8.376], [3.17, 6.574, 6.647], [3.683, 3.306, 8.825], [4.172, 9.455, 9.442], [6.221, 8.627, 11.292], [8.317, 2.128, 13.538], [8.742, 7.427, 11.377], [3.388, 3.368, 10.439], [4.249, 7.124, 10.687], [0.199, 6.823, 6.397], [8.494, 9.266, 6.969], [4.538, 7.1, 5.918], [6.724, 8.22, 5.397], [3.438, 1.854, 11.055], [1.939, 4.358, 13.658], [7.877, 6.436, 7.031], [0.592, 8.653, 8.963], [1.979, 4.042, 10.947], [10.077, 9.801, 9.446], [9.056, 0.416, 9.906], [10.367, 7.353, 11.549], [8.911, 1.058, 14.623], [7.638, 0.006, 9.207], [7.143, 7.296, 11.722], [6.111, 8.65, 15.904], [3.407, 5.007, 6.898], [8.854, 4.558, 8.826], [0.402, 5.927, 12.13], [5.357, 8.448, 6.336], [8.556, 4.628, 13.702], [4.016, 9.436, 6.678], [3.332, 1.306, 13.586], [8.147, 7.855, 6.187], [7.968, 3.675, 6.567], [6.979, 1.038, 6.86], [7.304, 10.127, 7.68], [2.99, 0.667, 12.111], [5.138, 5.772, 10.304], [7.532, 0.446, 15.276], [4.506, 4.257, 7.814], [0.11, 7.644, 7.799], [5.345, 5.358, 8.727], [6.838, 6.854, 13.232], [3.329, 9.028, 8.126], [9.567, 7.525, 5.419], [6.842, 2.643, 7.195], [8.084, 3.468, 11.199], [9.819, 10.472, 13.881], [3.822, 9.744, 11.902], [10.46, 10.195, 12.442], [4.491, 4.442, 11.022], [9.838, 1.633, 15.801], [6.641, 6.071, 10.775], [1.089, 4.452, 12.24], [0.24, 8.603, 12.495], [1.377, 0.405, 12.036], [10.342, 3.63, 23.601], [3.301, 9.14, 18.351], [6.905, 10.476, 19.99], [10.34, 10.321, 22.075], [5.09, 9.202, 21.788], [8.394, 5.334, 18.064], [4.875, 6.318, 19.47], [5.09, 6.48, 21.589], [5.091, 3.951, 21.779], [6.838, 3.631, 23.598], [3.689, 2.398, 19.06], [8.59, 9.206, 21.782], [5.328, 1.13, 19.358], [6.84, 5.069, 22.069], [10.343, 6.437, 23.54], [10.338, 1.187, 23.552], [1.244, 8.845, 18.368], [1.589, 9.201, 21.784], [10.056, 8.148, 19.98], [3.383, 5.109, 19.954], [1.589, 7.728, 23.172], [3.372, 10.49, 19.927], [3.095, 4.103, 18.06], [8.591, 3.956, 21.786], [7.328, 8.109, 18.539], [8.701, 6.352, 15.458], [7.121, 4.001, 16.274], [7.238, 9.652, 17.238], [5.098, 1.23, 21.591], [8.59, 6.483, 21.586], [3.337, 8.877, 23.603], [6.7, 2.627, 19.816], [4.474, 1.944, 15.908], [3.204, 7.714, 19.751], [7.02, 3.983, 18.346], [1.59, 2.482, 23.177], [8.546, 6.851, 19.415], [5.09, 7.73, 23.175], [10.333, 5.429, 19.904], [9.118, 10.267, 18.186], [10.342, 5.067, 22.069], [3.341, 6.434, 23.544], [1.595, 6.478, 21.586], [10.338, 8.878, 23.599], [3.34, 10.315, 22.074], [6.721, 5.477, 14.667], [6.84, 6.437, 23.543], [6.841, 8.879, 23.601], [8.591, 1.236, 21.591], [1.854, 1.411, 19.407], [1.592, 3.949, 21.782], [5.051, 6.288, 15.43], [3.342, 3.628, 23.6], [3.341, 5.067, 22.07], [8.589, 7.733, 23.171], [5.092, 2.483, 23.173], [3.343, 1.186, 23.544], [8.459, 1.304, 19.438], [1.586, 1.229, 21.594], [0.054, 4.53, 15.822], [5.074, 4.739, 18.084], [6.84, 10.321, 22.076], [10.319, 4.568, 17.964], [0.034, 0.39, 19.926], [5.716, 3.843, 14.034], [8.591, 2.483, 23.178], [4.624, 7.468, 17.79], [1.248, 3.115, 18.558], [6.845, 1.188, 23.552], [1.725, 5.618, 18.032], [6.776, 5.54, 19.915], [1.24, 7.006, 19.478], [1.851, 8.401, 15.416], [2.704, 4.007, 16.036], [6.912, 1.302, 17.753], [6.478, 2.173, 15.665], [0.141, 10.4, 16.6], [9.408, 5.072, 14.96], [10.316, 9.458, 19.142], [3.78, 3.322, 14.34], [10.06, 6.874, 17.746], [5.004, 10.173, 17.891], [1.462, 4.424, 15.229], [3.417, 8.521, 15.951], [1.551, 9.884, 15.15], [9.086, 8.855, 16.211], [0.733, 7.401, 15.49], [9.041, 2.991, 18.553], [3.265, 0.368, 15.608], [2.116, 0.52, 17.573]]}, "structure_after_r2SCAN": {"cell_angstrom": [10.5, 10.5, 29.0], "elements": "O O O O O O Si Si O Si Si O Si Si O O O Si O O O O O Si O Si O O O O O O Si O O Si Si Si O Si O O O O Si O O O Si O O Si Si Si O Si O O O Si O Si O O O Si O O O Si O O O Hf O Hf O O Hf O O O O O Hf Hf O O O O O O Hf O Hf O O O O Hf O O O O O O Hf Hf Hf Hf O O Hf O O O Hf Hf O O O Hf O O O Hf Hf Hf O Hf O O O Hf Hf O O Hf O O O O O Hf Be O O In In Be Be In O O Be O O O O O In O", "tags": "010010110101110000001111100001100101110110010101000011100010001111111111211221122212122212112112111122211112121122222122212122222121121112112111111111111111111111", "positions_angstrom": [[6.141, 8.973, 7.693], [10.437, 3.417, 12.324], [9.391, 1.949, 9.453], [10.166, 5.298, 6.647], [0.831, 7.669, 10.212], [6.963, 2.756, 8.805], [8.336, 3.218, 9.597], [9.89, 7.645, 16.064], [1.742, 6.793, 5.875], [4.67, 8.769, 10.836], [8.683, 5.002, 7.253], [9.255, 0.306, 11.5], [8.849, 3.529, 12.621], [4.97, 7.97, 16.056], [5.403, 3.307, 6.847], [3.148, 7.397, 8.051], [1.824, 9.548, 8.376], [3.17, 6.574, 6.647], [3.683, 3.306, 8.825], [4.172, 9.455, 9.442], [6.278, 8.676, 11.16], [8.346, 2.267, 13.497], [8.794, 7.461, 11.219], [3.399, 3.386, 10.425], [4.28, 7.148, 10.71], [0.199, 6.823, 6.397], [8.494, 9.266, 6.969], [4.538, 7.1, 5.918], [6.724, 8.22, 5.397], [3.46, 1.866, 10.992], [2.008, 4.447, 13.573], [7.877, 6.436, 7.031], [0.592, 8.653, 8.963], [1.989, 4.074, 10.888], [10.077, 9.801, 9.446], [9.058, 0.417, 9.904], [10.398, 7.402, 11.516], [8.986, 1.218, 14.574], [7.638, 0.006, 9.207], [7.205, 7.367, 11.613], [6.232, 8.904, 15.803], [3.407, 5.007, 6.898], [8.854, 4.558, 8.826], [0.43, 5.981, 12.095], [5.357, 8.448, 6.336], [8.643, 4.788, 13.63], [4.016, 9.436, 6.678], [3.416, 1.441, 13.508], [8.147, 7.855, 6.187], [7.968, 3.675, 6.567], [6.979, 1.038, 6.86], [7.304, 10.127, 7.68], [3.048, 0.712, 12.09], [5.151, 5.79, 10.308], [7.61, 0.64, 15.239], [4.506, 4.257, 7.814], [0.11, 7.644, 7.799], [5.345, 5.358, 8.727], [6.943, 7.038, 13.149], [3.329, 9.028, 8.126], [9.567, 7.525, 5.419], [6.842, 2.643, 7.195], [8.096, 3.531, 11.175], [9.901, 10.629, 13.85], [3.897, 9.791, 11.899], [10.503, 10.256, 12.425], [4.498, 4.46, 11.022], [9.914, 1.846, 15.719], [6.659, 6.091, 10.756], [1.124, 4.511, 12.188], [0.2, 8.65, 12.489], [1.441, 0.406, 11.997], [10.455, 4.04, 23.478], [3.409, 9.491, 18.248], [7.003, 10.83, 19.869], [10.453, 10.73, 21.953], [5.204, 9.612, 21.666], [8.516, 5.663, 17.964], [5.013, 6.7, 19.35], [5.203, 6.89, 21.466], [5.204, 4.36, 21.656], [6.951, 4.041, 23.476], [3.81, 2.76, 18.937], [8.703, 9.616, 21.66], [5.434, 1.479, 19.234], [6.953, 5.479, 21.946], [10.456, 6.846, 23.418], [10.451, 1.597, 23.43], [1.352, 9.183, 18.218], [1.702, 9.61, 21.661], [10.18, 8.492, 19.854], [3.503, 5.512, 19.83], [1.702, 8.138, 23.05], [3.497, 10.862, 19.802], [3.228, 4.468, 17.955], [8.704, 4.365, 21.664], [7.381, 8.396, 18.458], [8.832, 6.587, 15.338], [7.239, 4.281, 16.189], [7.324, 9.938, 17.147], [5.211, 1.639, 21.469], [8.703, 6.893, 21.464], [3.45, 9.286, 23.48], [6.812, 2.962, 19.688], [4.612, 2.194, 15.778], [3.325, 8.097, 19.653], [7.134, 4.336, 18.253], [1.703, 2.891, 23.055], [8.667, 7.19, 19.306], [5.203, 8.14, 23.053], [10.456, 5.79, 19.792], [9.206, 10.55, 18.087], [10.456, 5.477, 21.947], [3.454, 6.844, 23.422], [1.708, 6.888, 21.464], [10.452, 9.288, 23.477], [3.453, 10.725, 21.952], [6.81, 5.703, 14.606], [6.953, 6.847, 23.421], [6.954, 9.289, 23.479], [8.704, 1.645, 21.469], [1.971, 1.772, 19.279], [1.705, 4.358, 21.66], [5.154, 6.552, 15.34], [3.455, 4.038, 23.477], [3.454, 5.476, 21.947], [8.702, 8.143, 23.048], [5.205, 2.893, 23.051], [3.456, 1.596, 23.421], [8.573, 1.637, 19.308], [1.699, 1.638, 21.472], [0.165, 4.77, 15.726], [5.202, 5.114, 17.974], [6.954, 10.731, 21.954], [10.44, 4.896, 17.865], [0.152, 0.742, 19.79], [5.818, 4.087, 13.951], [8.704, 2.892, 23.055], [4.699, 7.805, 17.664], [1.379, 3.473, 18.454], [6.958, 1.598, 23.429], [1.845, 5.962, 17.913], [6.898, 5.887, 19.811], [1.367, 7.354, 19.356], [1.962, 8.665, 15.277], [2.833, 4.278, 15.938], [7.03, 1.619, 17.641], [6.623, 2.432, 15.587], [0.272, 10.631, 16.521], [9.503, 5.282, 14.867], [10.416, 9.798, 19.029], [3.888, 3.51, 14.248], [10.18, 7.185, 17.63], [5.115, 10.502, 17.749], [1.57, 4.618, 15.139], [3.54, 8.8, 15.766], [1.659, 10.153, 15.057], [9.191, 9.107, 16.107], [0.848, 7.658, 15.353], [9.157, 3.326, 18.454], [3.415, 0.592, 15.531], [2.248, 0.861, 17.455]]}, "run_times": ["melt and quench of 2 cells with the learned potential PET-MAD, 64 runs (162 atoms): 2,107 to 5,176 s each on 4 vCPUs (AMD EPYC, Intel Xeon).", "r²SCAN relaxation, 128 runs (162 atoms): 114 to 849 s each on 16 vCPUs (AMD EPYC, Intel Xeon).", "HSE06 single point, 4 runs (162 atoms): 663 to 802 s each on 16 vCPUs (Intel Xeon)."]}